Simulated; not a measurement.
{"series": "on bare Ru(0001): M(NMe₂)₄ dissociates at its bond to NMe₂", "what_changes": "the central atom M", "about": "These values are gathered from the members' own records, and the series may have further members that aren't given here. A pair of members is compared in the methods that have both. The methods disagree on it if two put it in opposite orders, each by more than any stated margin, and it's otherwise too close to tell if one is within that margin. Signs are counted likewise. A percentage is null where the mean size is within the margin. Agreement between methods doesn't show that they're right.", "quantities": [{"quantity": "the barrier from the lowest earlier minimum on the surface to the saddle, in eV", "methods_and_checks": ["Plane-wave PAW DFT on slabs in the DFT code, with no zero-point terms. A learned potential proposed the structures, r²SCAN+rVV10 converged them, and any other method is a single point on those. This sort of step missed our check against measurements. Against 10 barriers from the gas to the dissociation of H₂, CH₄ and NH₃ on elemental metals, derived from experiments, r²SCAN+rVV10 was off by 0.34 eV on average (55% of their mean size), and too low in 9. Of 24 differences over 0.3 eV between those cases, r²SCAN+rVV10 had the right sign in 24, and was off by 0.26 eV (35%) on average. Most of the references are for a rigid face, where ours relaxes. That of H₂ on Ru is on the way in from the gas, where ours is a later saddle. No precursor was checked. RPBE has no dispersion term, so can put a state that dispersion binds, as it does a large adsorbed molecule, far too high. The methods' agreement is therefore also counted without it."], "members": [{"member": "Hf", "note": "Its own record lists a doubt.", "r²SCAN+rVV10": 0.69, "rev-vdW-DF2": 0.64, "RPBE": 0.64}, {"member": "Ti", "r²SCAN+rVV10": 0.77, "rev-vdW-DF2": 0.76, "RPBE": 0.8}], "agreement": {"margin": 0.03, "all methods but RPBE": {"on_each_member's_sign": {"agree": 2, "disagree": 0}, "on_each_pair's_order": {"agree": 1, "disagree": 0}}, "all methods": {"on_each_member's_sign": {"agree": 2, "disagree": 0}, "on_each_pair's_order": {"agree": 1, "disagree": 0}}, "rev-vdW-DF2 against r²SCAN+rVV10": {"on_each_member's_sign": {"agree": 2, "disagree": 0}, "on_each_pair's_order": {"agree": 1, "disagree": 0}, "mean_difference": -0.03, "mean_absolute_difference_as_percent_of_the_mean_size": 4.1, "mean_absolute_difference_in_changes_between_members_as_percent_of_their_mean_size": 50.0}, "RPBE against r²SCAN+rVV10": {"on_each_member's_sign": {"agree": 2, "disagree": 0}, "on_each_pair's_order": {"agree": 1, "disagree": 0}, "mean_difference": -0.01, "mean_absolute_difference_as_percent_of_the_mean_size": 5.5, "mean_absolute_difference_in_changes_between_members_as_percent_of_their_mean_size": 100.0}}}, {"quantity": "the largest rise on the whole way from the reactants to the products, any desorption included, in eV", "methods_and_checks": ["Plane-wave PAW DFT on slabs in the DFT code, with no zero-point terms. A learned potential proposed the structures, r²SCAN+rVV10 converged them, and any other method is a single point on those. This sort of step missed our check against measurements. Against 10 barriers from the gas to the dissociation of H₂, CH₄ and NH₃ on elemental metals, derived from experiments, r²SCAN+rVV10 was off by 0.34 eV on average (55% of their mean size), and too low in 9. Of 24 differences over 0.3 eV between those cases, r²SCAN+rVV10 had the right sign in 24, and was off by 0.26 eV (35%) on average. Most of the references are for a rigid face, where ours relaxes. That of H₂ on Ru is on the way in from the gas, where ours is a later saddle. No precursor was checked. RPBE has no dispersion term, so can put a state that dispersion binds, as it does a large adsorbed molecule, far too high. The methods' agreement is therefore also counted without it."], "members": [{"member": "Hf", "note": "Its own record lists a doubt.", "r²SCAN+rVV10": 0.69, "rev-vdW-DF2": 0.64, "RPBE": 1.0}, {"member": "Ti", "r²SCAN+rVV10": 0.77, "rev-vdW-DF2": 0.76, "RPBE": 1.35}], "agreement": {"margin": 0.03, "all methods but RPBE": {"on_each_member's_sign": {"agree": 2, "disagree": 0}, "on_each_pair's_order": {"agree": 1, "disagree": 0}}, "all methods": {"on_each_member's_sign": {"agree": 2, "disagree": 0}, "on_each_pair's_order": {"agree": 1, "disagree": 0}}, "rev-vdW-DF2 against r²SCAN+rVV10": {"on_each_member's_sign": {"agree": 2, "disagree": 0}, "on_each_pair's_order": {"agree": 1, "disagree": 0}, "mean_difference": -0.03, "mean_absolute_difference_as_percent_of_the_mean_size": 4.1, "mean_absolute_difference_in_changes_between_members_as_percent_of_their_mean_size": 50.0}, "RPBE against r²SCAN+rVV10": {"on_each_member's_sign": {"agree": 2, "disagree": 0}, "on_each_pair's_order": {"agree": 1, "disagree": 0}, "mean_difference": 0.445, "mean_absolute_difference_as_percent_of_the_mean_size": 61.0, "mean_absolute_difference_in_changes_between_members_as_percent_of_their_mean_size": 337.5}}}, {"quantity": "the saddle's energy from the gas, in eV", "methods_and_checks": ["Plane-wave PAW DFT on slabs in the DFT code, with no zero-point terms. A learned potential proposed the structures, r²SCAN+rVV10 converged them, and any other method is a single point on those. This sort of step missed our check against measurements. Against 10 barriers from the gas to the dissociation of H₂, CH₄ and NH₃ on elemental metals, derived from experiments, r²SCAN+rVV10 was off by 0.34 eV on average (55% of their mean size), and too low in 9. Of 24 differences over 0.3 eV between those cases, r²SCAN+rVV10 had the right sign in 24, and was off by 0.26 eV (35%) on average. Most of the references are for a rigid face, where ours relaxes. That of H₂ on Ru is on the way in from the gas, where ours is a later saddle. No precursor was checked. RPBE has no dispersion term, so can put a state that dispersion binds, as it does a large adsorbed molecule, far too high. The methods' agreement is therefore also counted without it."], "members": [{"member": "Hf", "note": "Its own record lists a doubt.", "r²SCAN+rVV10": -3.31, "rev-vdW-DF2": -2.59, "RPBE": 1.0}, {"member": "Ti", "r²SCAN+rVV10": -2.97, "rev-vdW-DF2": -2.26, "RPBE": 1.35}], "agreement": {"margin": 0.03, "all methods but RPBE": {"on_each_member's_sign": {"agree": 2, "disagree": 0}, "on_each_pair's_order": {"agree": 1, "disagree": 0}}, "all methods": {"on_each_member's_sign": {"agree": 0, "disagree": 2}, "on_each_pair's_order": {"agree": 1, "disagree": 0}}, "rev-vdW-DF2 against r²SCAN+rVV10": {"on_each_member's_sign": {"agree": 2, "disagree": 0}, "on_each_pair's_order": {"agree": 1, "disagree": 0}, "mean_difference": 0.715, "mean_absolute_difference_as_percent_of_the_mean_size": 22.8, "mean_absolute_difference_in_changes_between_members_as_percent_of_their_mean_size": 2.9}, "RPBE against r²SCAN+rVV10": {"on_each_member's_sign": {"agree": 0, "disagree": 2}, "on_each_pair's_order": {"agree": 1, "disagree": 0}, "mean_difference": 4.32, "mean_absolute_difference_as_percent_of_the_mean_size": 137.4, "mean_absolute_difference_in_changes_between_members_as_percent_of_their_mean_size": 2.9}}}, {"quantity": "the adsorption energy, in eV", "methods_and_checks": ["Plane-wave PAW DFT on slabs in the DFT code, with no zero-point terms. A learned potential proposed the structures, r²SCAN+rVV10 converged them, and any other method is a single point on those. This sort of step missed our check against measurements. Against 10 barriers from the gas to the dissociation of H₂, CH₄ and NH₃ on elemental metals, derived from experiments, r²SCAN+rVV10 was off by 0.34 eV on average (55% of their mean size), and too low in 9. Of 24 differences over 0.3 eV between those cases, r²SCAN+rVV10 had the right sign in 24, and was off by 0.26 eV (35%) on average. Most of the references are for a rigid face, where ours relaxes. That of H₂ on Ru is on the way in from the gas, where ours is a later saddle. No precursor was checked. RPBE has no dispersion term, so can put a state that dispersion binds, as it does a large adsorbed molecule, far too high. The methods' agreement is therefore also counted without it."], "members": [{"member": "Hf", "note": "Its own record lists a doubt.", "r²SCAN+rVV10": -4.0, "rev-vdW-DF2": -3.24, "RPBE": 0.36}, {"member": "Ti", "r²SCAN+rVV10": -3.74, "rev-vdW-DF2": -3.02, "RPBE": 0.55}], "agreement": {"margin": 0.03, "all methods but RPBE": {"on_each_member's_sign": {"agree": 2, "disagree": 0}, "on_each_pair's_order": {"agree": 1, "disagree": 0}}, "all methods": {"on_each_member's_sign": {"agree": 0, "disagree": 2}, "on_each_pair's_order": {"agree": 1, "disagree": 0}}, "rev-vdW-DF2 against r²SCAN+rVV10": {"on_each_member's_sign": {"agree": 2, "disagree": 0}, "on_each_pair's_order": {"agree": 1, "disagree": 0}, "mean_difference": 0.74, "mean_absolute_difference_as_percent_of_the_mean_size": 19.1, "mean_absolute_difference_in_changes_between_members_as_percent_of_their_mean_size": 15.4}, "RPBE against r²SCAN+rVV10": {"on_each_member's_sign": {"agree": 0, "disagree": 2}, "on_each_pair's_order": {"agree": 1, "disagree": 0}, "mean_difference": 4.33, "mean_absolute_difference_as_percent_of_the_mean_size": 111.8, "mean_absolute_difference_in_changes_between_members_as_percent_of_their_mean_size": 26.9}}}, {"quantity": "the reaction energy, in eV", "methods_and_checks": ["Plane-wave PAW DFT on slabs in the DFT code, with no zero-point terms. A learned potential proposed the structures, r²SCAN+rVV10 converged them, and any other method is a single point on those. This sort of step missed our check against measurements. Against 10 barriers from the gas to the dissociation of H₂, CH₄ and NH₃ on elemental metals, derived from experiments, r²SCAN+rVV10 was off by 0.34 eV on average (55% of their mean size), and too low in 9. Of 24 differences over 0.3 eV between those cases, r²SCAN+rVV10 had the right sign in 24, and was off by 0.26 eV (35%) on average. Most of the references are for a rigid face, where ours relaxes. That of H₂ on Ru is on the way in from the gas, where ours is a later saddle. No precursor was checked. RPBE has no dispersion term, so can put a state that dispersion binds, as it does a large adsorbed molecule, far too high. The methods' agreement is therefore also counted without it."], "members": [{"member": "Hf", "note": "Its own record lists a doubt.", "r²SCAN+rVV10": -4.07, "rev-vdW-DF2": -3.35, "RPBE": 0.27}, {"member": "Ti", "r²SCAN+rVV10": -4.08, "rev-vdW-DF2": -3.38, "RPBE": 0.21}], "agreement": {"margin": 0.03, "all methods but RPBE": {"on_each_member's_sign": {"agree": 2, "disagree": 0}, "on_each_pair's_order": {"agree": 0, "disagree": 0, "too_close_to_tell": 1}}, "all methods": {"on_each_member's_sign": {"agree": 0, "disagree": 2}, "on_each_pair's_order": {"agree": 0, "disagree": 0, "too_close_to_tell": 1}}, "rev-vdW-DF2 against r²SCAN+rVV10": {"on_each_member's_sign": {"agree": 2, "disagree": 0}, "on_each_pair's_order": {"agree": 0, "disagree": 0, "too_close_to_tell": 1}, "mean_difference": 0.71, "mean_absolute_difference_as_percent_of_the_mean_size": 17.4, "mean_absolute_difference_in_changes_between_members_as_percent_of_their_mean_size": null}, "RPBE against r²SCAN+rVV10": {"on_each_member's_sign": {"agree": 0, "disagree": 2}, "on_each_pair's_order": {"agree": 0, "disagree": 0, "too_close_to_tell": 1}, "mean_difference": 4.31, "mean_absolute_difference_as_percent_of_the_mean_size": 105.9, "mean_absolute_difference_in_changes_between_members_as_percent_of_their_mean_size": null}}}]}